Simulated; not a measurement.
{"formula": "CuPN2", "space_group": "I-42d", "property": "surface energy and band edges", "of": {"face": "(1 0 1)", "terminations": ["half a plane of Cu, with N at 0.48 Å beneath it as cut", "half a plane of Cu, with N at 0.81 Å beneath it as cut"]}, "method": {"name": "r²SCAN on a slab, with HSE06 for the band edges that are marked so", "program": "dft", "known_error": "In our tests on ten faces, ionisation energies were on average 0.4 eV off in HSE06 and 0.8 in r²SCAN, and up to 1.1 and 1.7 too low (MgO), and seven faces' affinities 0.3 and 0.4 eV off on average, and up to 0.9 and 1.2; the surface energy is untested."}, "notes": ["The band edges given are the crystal's own.", "Broken P–N bonds may be left dangling, and a face that rebonds can have a far lower energy and other band edges.", "The surface stress is rough: in our test on one face of a metal, it went from 0.8 to 1.9 N/m with the mesh and the thickness.", "The cut leaves half of one plane on each side, and a face that ends in a whole plane can have very different values.", "The cut breaks 15.1 Cu–N (2.09 Å) and 5.0 P–N (1.65 Å) bonds per nm², for the two new faces together.", "The slab's two sides differ, so its energy and stress are their means, and any pair of numbers is in the order of the terminations.", "The slab is bare and stoichiometric. A learned potential (PET-OMat) chose its cut and starting positions, from which r²SCAN relaxed it, with its middle held. A reconstruction may have been missed.", "The remaining notes are on the crystal's structure and ground state.", "The gap in r²SCAN is typically 20 to 30% too narrow, by our tests."], "caution": "Some of these results are doubtful; see the notes after them.", "values": {"mean_surface_energy_J_per_m2": 1.82, "ionisation_energy_eV": [5.71, 5.6], "electron_affinity_eV": [3.58, 3.47], "ionisation_energy_hse06_eV": [6.4, 6.14], "electron_affinity_hse06_eV": [3.11, 2.86], "work_function_eV": [5.58, 5.47], "mean_tensile_surface_stress_averaged_over_directions_N_per_m": 1.7, "outer_atoms_move_out_from_slab_middle_A": [{"Cu": -0.26}, {"Cu": -0.38}]}, "structure": {"cell": {"a": 4.461, "c": 7.692}, "sites": [["Cu", "4a", 0, 0, 0], ["P", "4b", 0, 0, 0.5], ["N", "8d", 0.3341, 0.25, 0.125]], "relaxed_in": "r²SCAN", "starting_structure": "a calculated one from the Materials Project", "slab": {"atoms": 80, "thickness_A": 19.3, "surface_cell": {"a": 4.97, "b": 8.03, "gamma": 97.0}}}, "ground_state": {"method": "r²SCAN", "program": "dft", "energy_above_hull_meV_per_atom": 16, "magnetic_order": "none"}, "notes_on_the_results": {"notes": ["The slab has no gap, because its faces have states of their own or charge passes between them. Moments or a larger reconstruction could open a gap and lower the energy.", "HSE06 was run on a mesh that is coarse for a slab with no gap, so its band edges are less sure.", "HSE06 changes the step in potential across the face by 0.6 eV, far more than usual, so its band edges are less sure.", "The surface stress isn't converged with thickness: a thinner slab gives 1.4 N/m.", "Another cut of this face, which the learned potential puts about as low or lower, wasn't calculated to the end or failed a check."]}, "run_times": {"this_property": ["The learned potential PET-OMat, first guess at the structure, which DFT may not use (8 atoms): 11 s on 4 vCPUs (Intel Xeon).", "The learned potential PET-OMat, screening and relaxations of candidate slabs, 4 runs (at most 128 atoms): from 45 s (1 face) to 9.3 min (13 faces) on 16 vCPUs, summing to 15 min.", "r²SCAN single point, 15 runs: from 28 s (48 atoms, 15 k-points, cell with vacuum) to 11 min (80 atoms, 77 k-points, cell with vacuum) on 16 vCPUs (AMD EPYC), summing to 46 min.", "r²SCAN single point, 8 runs: from 7 s (8 atoms, 200 k-points) to 2.7 min (8 atoms, 2,431 k-points) on 4 vCPUs, summing to 8.1 min.", "r²SCAN relaxation in a fixed cell, 8 runs (cell with vacuum): from 1.8 min (32 atoms, 16 k-points, 6 steps) to 45 min (96 atoms, 36 k-points, 8 steps) on 16 vCPUs, summing to 2.0 h.", "HSE06 single point with band energies (8 atoms, 5×5×5 k-mesh, bands at 2 k-points): 40 s on 16 vCPUs (Intel Xeon).", "r²SCAN single point with band energies (8 atoms, 5×5×5 k-mesh, bands at 1 k-point): 2 s on 4 vCPUs (AMD EPYC).", "r²SCAN single point with band energies, 2 runs (cell with vacuum): 2.1 min (48 atoms, 25 k-points, bands at 38 k-points) and 11 min (96 atoms, 65 k-points, bands at 21 k-points) on 16 vCPUs (AMD EPYC).", "HSE06 single point, 3 runs (cell with vacuum): from 1.7 min (32 atoms, 9 k-points) to 3.6 h (64 atoms, 10 k-points) on 16 vCPUs (AMD EPYC), summing to 4.4 h.", "Together these used 122 vCPU-hours.", "These runs were for 5 cuts of its faces together."]}}